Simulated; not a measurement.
{"formula": "Co4RuAl5", "space_group": "P4/mmm", "property": "relaxed structure and formation energy", "method": {"name": "r²SCAN", "program": "dft", "known_error": "On magnetic metals in our tests, it missed measured formation enthalpies by 0.08 eV per atom and volumes by 2% on average. Its competing phases and elements may have used any of our builds. Put on one zero, their energies agreed within 0.13 meV per atom in nine of ten, but about one magnetic run in fifty ended in another state."}, "notes": ["A learned potential took the relaxation's first steps, and DFT finished it. No distortion of lower symmetry was looked for, except any that an order of spins or orbitals brings, so the crystal may be unstable against one.", "The hull is built from a list of measured and predicted phases of these elements, in the same method. Most of those were relaxed by a learned potential and then loosely by DFT, which in a few left the potential's cell as it was.", "In our tests the cohesive energies of 22 transition metals missed by 0.4 eV per atom on average, and a compound carries its elements' errors in proportion.", "The states at the Fermi level are averaged over about 0.1 eV.", "A label such as Co1 counts that element's sites, in the structure's order.", "The formation energy is relative to ferromagnetic fcc Co (lower in r²SCAN than its usual form), hcp Ru and fcc Al.", "Our list of phases has no other structure of this formula, so none was compared.", "r²SCAN puts the magnetic metals Cr, Fe and Co too low in energy beside many of their compounds, so one that has been made can seem unstable, most of all where that element is among its competing phases. In our tests, the formation energies of CoSb, Co₂P, Zr₂Co, HfCo₂, FeGe, FeSi and Cr₃Si lay about 0.1 to 0.2 eV per atom above measured ones, but those of Pt's alloys with Cr or Fe (CrPt₃, FePt, FePt₃ and Fe₃Pt) lay about as far below.", "r²SCAN can give a metal moments that are too large, or that the real one lacks, and can choose the wrong order."], "caution": "Some of these results are doubtful; see the notes after them.", "structure": {"cell": {"a": 2.882, "c": 14.232}, "sites": [["Co", "2g", 0, 0, 0.2067], ["Co", "2g", 0, 0, 0.4021], ["Ru", "1a", 0, 0, 0], ["Al", "1d", 0.5, 0.5, 0.5], ["Al", "2h", 0.5, 0.5, 0.1059], ["Al", "2h", 0.5, 0.5, 0.3032]], "relaxed_in": "r²SCAN", "before_relaxation": {"source": "a calculated one from the Alexandria database", "space_group": "P4/mmm", "cell": {"a": 2.893, "c": 14.397}, "sites": [["Co", "2g", 0, 0, 0.207], ["Co", "2g", 0, 0, 0.4021], ["Ru", "1a", 0, 0, 0], ["Al", "1d", 0.5, 0.5, 0.5], ["Al", "2h", 0.5, 0.5, 0.1057], ["Al", "2h", 0.5, 0.5, 0.303]]}}, "values": {"formation_energy_eV_per_atom": -0.565, "energy_above_hull_meV_per_atom": 14, "cohesive_energy_eV_per_atom": 4.88, "band_gap_eV": 0.0, "states_at_fermi_level_per_eV_per_atom": 0.24, "unenhanced_sommerfeld_coefficient_mJ_per_K2_per_mol_of_atoms": 0.57, "density_g_per_cm3": 6.63, "volume_Å3_per_atom": 11.82, "magnetic_order": "antiferromagnetic", "kind_of_order_is_decided_in_this_method": true, "net_moment_μB_per_formula_unit": 0.0, "dimensions_of_bonding": 3, "is_polar": false, "nearest_neighbours_Å": {"Co–Al": 2.46, "Ru–Al": 2.53}, "neighbours": {"Co1": "8 Al (4 at 2.46 and 4 at 2.49 Å), 5 Co (1 at 2.78 and 4 at 2.88 Å) and 1 Ru at 2.94 Å", "Co2": "8 Al (4 at 2.47 and 4 at 2.48 Å) and 6 Co (1 at 2.78, 1 at 2.79 and 4 at 2.88 Å)", "Ru": "8 Al at 2.53 Å, 4 Ru at 2.88 Å and 2 Co at 2.94 Å", "Al1": "8 Co at 2.47 Å and 6 Al (2 at 2.80 and 4 at 2.88 Å)", "Al2": "4 Co at 2.49 Å, 4 Ru at 2.53 Å and 5 Al (1 at 2.81 and 4 at 2.88 Å)", "Al3": "8 Co (4 at 2.46 and 4 at 2.48 Å) and 6 Al (1 at 2.80, 1 at 2.81 and 4 at 2.88 Å)"}, "lowest_mixture_of_other_formulas": [{"formula": "Co5RuAl6", "space_group": "Cmmm", "share_of_atoms": 0.9, "formation_energy_eV_per_atom": -0.573, "structure_is_from": "Alexandria"}, {"formula": "CoRuAl2", "space_group": "Fm-3m", "share_of_atoms": 0.1, "formation_energy_eV_per_atom": -0.642, "structure_is_from": "the Materials Project"}], "energy_above_that_mixture_meV_per_atom": 14}, "notes_on_the_results": {"notes": ["The relaxed crystal is itself among the listed phases, one from Alexandria.", "In its magnetic order, a distortion strains the crystal by up to 1.0%, which is averaged out in the structure that is given.", "Its electrons could fill whole bands, but these overlap the next by at least 1.41 eV."]}, "run_times": {"relaxation_and_ground_state": ["The learned potential PET-OMat, first guess at the structure, which DFT may not use (10 atoms): 12 s on 4 vCPUs (AMD EPYC).", "r²SCAN single point, 13 runs: from 8 s (10 atoms, 288 k-points, light settings) to 48 s (20 atoms, 144 k-points, spin-polarised, light settings) on 4 vCPUs (AMD EPYC), summing to 5.0 min.", "r²SCAN single point, 11 runs (spin-polarised): from 10 s (20 atoms, 144 k-points, light settings) to 34 s (20 atoms, 392 k-points) on 16 vCPUs (AMD EPYC), summing to 2.9 min.", "r²SCAN relaxation, 6 runs (spin-polarised): from 12 s (10 atoms, 324 k-points, 5 steps) to 28 s (20 atoms, 160 k-points, 6 steps) on 16 vCPUs (AMD EPYC), summing to 2.3 min.", "r²SCAN single point, 8 runs (20 atoms, 144 k-points, spin-polarised, light settings): 42 s to 2.0 min each on 4 vCPUs (AMD EPYC), summing to 10 min.", "r²SCAN single point with band energies (20 atoms, 392 k-points, bands at 184 k-points, spin-polarised): 58 s on 16 vCPUs (AMD EPYC).", "Together these used 2.6 vCPU-hours."]}}